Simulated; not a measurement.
{"formula": "Y3Ir2Ga9", "space_group": "Immm", "property": "plasma frequency and Fermi velocity", "method": {"name": "r²SCAN", "program": "The DFT code and BoltzTraP2 26.3.1", "known_error": "In our tests on 28 metals, its plasma frequencies missed the measured ones by 13% in the median and were mostly too high, most of all in the magnets Fe and FeSn, at 1.7 and 2.6 times the measured."}, "notes": ["BoltzTraP2 interpolated the bands from 372 irreducible k-points. The sums over the Fermi surface are at 300 K, without spin–orbit coupling. The plasma frequency is Drude's, unscreened. All electrons are taken to have one mean free path λ, which isn't calculated. Correlations that make electrons heavier are left out."], "structure": {"cell": {"a": 4.234, "b": 9.423, "c": 12.363}, "sites": [["Y", "2a", 0, 0, 0], ["Y", "4i", 0, 0, 0.2974], ["Ir", "4h", 0, 0.1776, 0.5], ["Ga", "2d", 0.5, 0, 0.5], ["Ga", "8l", 0, 0.2822, 0.1339], ["Ga", "8l", 0, 0.364, 0.346]], "relaxed_in": "r²SCAN", "starting_structure": "a calculated one from the Alexandria database"}, "values": {"plasma_frequency_eV": 2.91, "rms_fermi_velocity_1e5_m_per_s": 4.75, "resistivity_times_mean_free_path_1e-16_ohm_m2": 31.2, "lowest_plasma_frequency_eV": 2.76, "highest_plasma_frequency_eV": 3.18, "resistivity_times_mean_free_path_along_best_axis_1e-16_ohm_m2": 27.7, "resistivity_times_mean_free_path_along_worst_axis_1e-16_ohm_m2": 36.8}, "ground_state": {"method": "r²SCAN", "program": "dft", "energy_above_hull_meV_per_atom": 64, "magnetic_order": "none"}, "notes_on_the_results": {"notes": ["The plasma frequency is 3.18 eV along a, 2.76 along c and 2.76 along b, with a root mean square of 2.91. On their own k-mesh, these sums have 0.25 states per eV and atom at the Fermi level.", "The resistivity times λ is 27.7 × 10⁻¹⁶ Ω m² along b, 30.5 along a and 36.8 along c, with a harmonic mean of 31.2."]}, "run_times": {"this_property": ["r²SCAN single point with band energies, 5 runs (14 atoms, 288 k-points): from 7 s (bands at 60 k-points) to 37 s (bands at 320 k-points) on 16 vCPUs, summing to 1.9 min.", "BoltzTraP2, band interpolation and Boltzmann transport, 3 runs (14 atoms, 4 bands): from 3 s (60 irreducible k-points) to 4 s (372 irreducible k-points) on 4 vCPUs (Intel Xeon), summing to 10 s.", "Together these used 30 vCPU-minutes."]}}